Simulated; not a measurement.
{"formula": "Ba4YCuW2O12", "space_group": "P4/mmm", "property": "refractive index and optical absorption", "method": {"name": "r²SCAN by independent particles, moved to HSE06's gap, without excitons, local fields, phonons or spin–orbit coupling", "program": "dft", "known_error": "In our tests on 54 crystals with direct gaps over 1.2 eV, it missed the refractive index measured below the gap by 3% on average, while Abbe numbers were about a quarter too high, and absorption near the edge was often only half the measured."}, "notes": ["The onsets share the error of HSE06's gap. In our tests on nine compounds of Cu with an early transition metal, HSE06 was usually too wide, by 0.3 eV on average, and in two such oxides of Ag it was within 0.25.", "The remaining notes are on the crystal's structure and ground state.", "r²SCAN binds monovalent Cu in oxides too weakly against divalent Cu and the metal, by about 0.1 eV for each Cu atom in our test against measurement. So it makes Cu₂O unstable against CuO and Cu, though the real one is stable.", "r²SCAN puts Cu's and Ag's filled d levels too high, so such a compound's gap is typically 0.8 to 1.5 eV too narrow, and can close."], "caution": "Some of these results are doubtful; see the notes after them.", "values": {"refractive_index_at_long_wavelengths": 2.19, "electronic_permittivity": 4.78, "refractive_index_at_589_nm": 2.32, "refractive_index_at_589_nm_by_polarisation": {"across c": 2.32, "along c": 2.33}, "birefringence_at_long_wavelengths": 0.006, "birefringence_at_589_nm": 0.017, "abbe_number": null, "onset_of_direct_absorption_at_1_per_μm_eV": 2.42, "onset_above_band_gap_eV": 1.02, "onset_of_direct_absorption_at_10_per_μm_eV": 3.1, "direct_absorption_at_589_nm_per_μm": 0.0091, "efficiency_of_an_ideal_solar_cell_0.5_μm_thick_by_direct_absorption_percent": 6.6}, "structure": {"cell": {"a": 5.876, "c": 8.365}, "sites": [["Ba", "4i", 0, 0.5, 0.2659], ["Y", "1a", 0, 0, 0], ["Cu", "1d", 0.5, 0.5, 0.5], ["W", "1b", 0, 0, 0.5], ["W", "1c", 0.5, 0.5, 0], ["O", "2g", 0, 0, 0.2661], ["O", "2h", 0.5, 0.5, 0.2272], ["O", "4j", 0.2666, 0.2666, 0], ["O", "4k", 0.2304, 0.2304, 0.5]], "relaxed_in": "r²SCAN", "starting_structure": "a calculated one from the Materials Project"}, "ground_state": {"method": "r²SCAN", "program": "dft", "energy_above_hull_meV_per_atom": 39, "magnetic_order": "none"}, "notes_on_the_results": {"notes": ["Every transition is moved up by 1.27 eV, which makes the least direct gap 1.68 eV, as in HSE06. The band gap in HSE06 is 1.40 eV, and without phonons nothing is absorbed between the two.", "The transition across r²SCAN's least direct gap, at Z, is forbidden or nearly so: its Kane energy 2|p|²/m is under 0.01 eV. No transition at that point up to 3.0 eV higher has a mean Kane energy of 1 eV.", "Direct absorption that is under 1 per μm, but can still matter in a thick piece, begins at the least direct gap of 1.68 eV.", "Some polarisation reaches 1 per μm at 2.40 eV, and at 2.54 eV all of them do, a spread of 0.14 eV. By axis, it is first reached at 2.54 eV across c and 2.40 eV along c.", "Up to 9 eV, the mean ε₂, smoothed, has peaks of 0.38 at 2.6 eV, 4.6 at 3.3 eV and 7.4 at 6.3 eV.", "Light of 589 nm lies above the direct gap, so the index there is the real part of a complex one, which we haven't tested and which can change fast with the wavelength. The mean index rises by 0.1369 from 656 to 486 nm, for an Abbe number of 9.7, which doesn't count, since the crystal absorbs at or near those wavelengths.", "Sunlight (AM1.5G) offers 33.0 mA/cm² above the band gap of 1.40 eV, of which a film 500 nm thick on a mirror, with no reflection at its front, absorbs 6.8 by direct transitions. With only the radiative loss of a perfect absorber with that gap, a film's efficiency would be 6.6%. That is as uncertain as the absorption near the edge.", "The shift exceeds the gap that it corrects, so the strength of the absorption near the edge is uncertain. If p, d or f levels of W form a band edge, spin–orbit coupling mixes them, which can brighten a weak or forbidden transition, though not one that parity forbids, and can shrink the spread between polarisations."]}, "run_times": {"this_property": ["HSE06 single point with band energies (20 atoms, 64 k-points, bands at 2 k-points): 37 s on 16 vCPUs (Intel Xeon).", "r²SCAN single point with independent-particle optics, 2 runs (20 atoms, 108 k-points): 31 s (1 k-point for the optics, 59 empty bands) and 11 min (97 empty bands) on 4 vCPUs (AMD EPYC).", "Together these used 56 vCPU-minutes."]}}